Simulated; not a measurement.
{"material": "amorphous SiO₂/largely crystalline HfO₂ with an oxide layer of 75% Sc and 25% V", "family": "dipole layers between amorphous silica and largely crystalline hafnia", "design": {"dopant": "V", "codopant": "Sc", "share": 75}, "added_cations_1e14_per_cm2": {"Sc": 5.44, "V": 1.81}, "method": "Learned potentials made this structure. NEP89 quenched the two films, and PET-MAD relaxed them, and then, with every mass set to 25 u, melted the middle of the stack at 5000 K, held it at 3200 K for 4.5 ps, cooled it to 1400 K in 9 ps and then to 100 K, and relaxed it. r²SCAN at 500 eV (PAW, Γ point, dipole correction) then relaxed it for up to 12 steps, towards 0.12 eV/Å. Atoms tagged 0 stayed where the potentials put them, and those tagged 2 moved as one body. The undoped stacks' and crystalline oxides' values were calculated beforehand in the DFT code, with the same PAW files. A threshold shift is the vacuum step of a blank, which is the same stack with a layer of HfO₂, less this stack's.", "check_against_measurements": "This method missed its check: for six elements, differences between mean shifts were 0.32 V off, where 0.25 was allowed and predicting no change gives 0.44. That supports a large change's direction, and not its size. The other quantities are unchecked. Measured with Sc alone, in other stacks: −0.05 V for a whole film of its oxide, with fixed charge taken out (Adachi et al., ECS Transactions 11(4), 157, 2007). No measured shift was compared for V.", "limits": "There is no silicon channel, gate metal or fixed charge, and the layer was put at the interface by hand. The potentials have no explicit long-range electrostatics. PET-MAD's energies favour large dipoles more than r²SCAN's do, so it probably exaggerates differences between layers. The slab's free faces can set its gap. The melt's height is fixed by an assumed volume for each oxide, which the added thickness mostly repeats.", "note": "This is one small glass. Its step scatters from glass to glass by 0.6 to 1.2 V, depending on the layer, so only the mean of many is a prediction. A state's shares are as the DFT code divides it among the atoms, and another division would give other shares.", "zero_of_the_shifts": "The blank only adds HfO₂ to HfO₂, which should shift nothing, yet its vacuum step lies 0.26 ± 0.05 V from that of the stack with no layer, for an unknown cause. So the zero of these shifts is unsure by about that much, and those from the blank were mostly more negative than the measured ones. This layer's mean shift is negative from the blank and positive from the stack with no layer, so the calculation doesn't show which way it moves a threshold.", "threshold_shift_of_all_cells_V": {"mean": -0.195, "standard_error": 0.083, "cells": 126, "mean_from_the_stack_with_no_layer": 0.074}, "r2SCAN": {"vacuum_step_hafnia_less_silica_eV": 0.91, "slab_gap_eV": 1.497, "highest_filled_state_shares": {"Si": 0.0, "O": 0.96, "Hf": 0.04, "Sc": 0.0, "V": 0.0}, "lowest_empty_state_shares": {"Si": 0.0, "O": 0.24, "Hf": 0.02, "Sc": 0.05, "V": 0.69}, "threshold_shift_V": -2.693, "largest_force_left_eV_per_angstrom": 0.108, "dopants": {"Sc": {"effective_coordination_number": 5.12, "oxygen_bond_angstrom": 2.094, "share_of_its_oxygens_on_Si": 0.43, "share_of_its_oxygens_on_Hf": 0.52}, "V": {"effective_coordination_number": 3.96, "oxygen_bond_angstrom": 1.732, "share_of_its_oxygens_on_Si": 0.0, "share_of_its_oxygens_on_Hf": 0.78}}, "Si_O_Si_bridges": 43, "oxygens_on_one_Si": 10, "O_O_bonds": 0}, "structure_from_the_learned_potentials": {"cell_angstrom": [10.5, 10.5, 29.0], "elements": "Si Si Si O O Si O Si O O O O O Si O Si O Si O O O Si O O Si O O O O O Si Si Si O Si Si O Si O O O O Si O Si O O O O O Si Si O O O Si Si O O O Si O O Si O O O O O O O O O O Hf O Hf Hf Hf O O Hf O O O O O O Hf Hf O Hf Hf O O Hf Hf O O Hf Hf Hf O O O Hf O Hf O Hf Hf O O O O O Hf O O Hf O O O O O O O O O O Hf O O O O O Hf O O Hf O O O Hf Sc Sc O O Sc Sc O Sc O O O V Sc O O O O V O O O O", "tags": "0111111110000101010111011111001000110011111001111100000000010000100101112111222211211221122121221212212121112212111211221111212112112221212222211111111111111111111111", "positions_angstrom": [[6.223, 4.49, 6.601], [6.963, 3.316, 9.5], [9.219, 4.324, 11.401], [4.976, 4.665, 12.57], [9.274, 7.55, 13.658], [2.545, 5.779, 9.493], [1.323, 4.976, 8.835], [10.255, 7.061, 12.485], [9.611, 5.885, 11.557], [4.187, 0.811, 5.95], [7.568, 8.087, 6.052], [6.368, 3.982, 8.129], [7.666, 4.291, 5.853], [4.833, 8.243, 12.169], [9.73, 7.758, 7.533], [3.346, 0.097, 11.549], [4.166, 2.169, 8.144], [9.512, 2.251, 13.724], [9.373, 4.705, 7.787], [0.614, 1.915, 13.983], [9.156, 10.148, 15.364], [2.207, 1.925, 13.628], [4.89, 8.663, 6.405], [3.446, 1.318, 14.519], [7.216, 0.716, 12.496], [5.737, 5.858, 10.285], [4.908, 8.28, 10.55], [7.139, 0.105, 10.961], [3.679, 10.112, 8.244], [10.27, 10.38, 7.261], [7.495, 0.291, 9.379], [9.988, 9.17, 8.274], [6.169, 7.696, 6.861], [6.127, 0.39, 8.426], [5.234, 7.152, 9.434], [4.954, 4.595, 10.947], [9.416, 6.224, 5.503], [9.2, 7.764, 5.998], [10.207, 3.576, 10.333], [3.314, 4.837, 10.671], [1.007, 8.285, 15.41], [0.112, 8.308, 11.472], [1.326, 8.464, 10.388], [8.571, 9.499, 8.952], [10.389, 3.931, 8.8], [3.827, 6.537, 8.734], [7.85, 1.941, 9.278], [7.836, 4.224, 10.552], [1.892, 6.954, 10.382], [8.752, 1.228, 12.686], [9.216, 4.729, 6.157], [3.746, 9.859, 6.624], [6.428, 7.874, 8.484], [5.076, 3.48, 5.995], [2.205, 9.547, 6.083], [0.645, 10.102, 5.927], [0.906, 2.618, 6.258], [0.977, 9.071, 8.895], [0.717, 1.18, 5.455], [5.562, 3.22, 10.369], [3.995, 2.358, 6.524], [5.842, 6.102, 6.562], [2.51, 2.918, 6.132], [4.596, 0.791, 8.907], [4.277, 0.828, 10.469], [0.59, 2.769, 7.878], [10.373, 3.712, 5.581], [2.332, 1.125, 12.214], [10.183, 8.895, 5.232], [7.0, 10.036, 13.598], [2.445, 9.434, 10.953], [3.651, 7.276, 12.744], [9.703, 4.692, 21.946], [0.546, 8.447, 18.479], [6.087, 6.64, 19.54], [3.021, 2.145, 18.503], [0.954, 0.557, 22.239], [6.202, 8.465, 23.336], [2.698, 3.219, 23.338], [6.202, 9.939, 21.946], [7.911, 5.884, 19.984], [9.614, 5.221, 19.094], [6.202, 1.967, 21.753], [0.958, 0.626, 20.004], [9.064, 5.16, 15.038], [4.45, 1.922, 23.711], [0.952, 1.927, 23.711], [5.858, 1.711, 15.605], [4.799, 2.185, 17.45], [9.702, 3.221, 23.338], [2.704, 9.942, 21.952], [9.694, 1.428, 19.567], [6.199, 3.218, 23.337], [9.14, 7.819, 16.375], [0.952, 7.175, 23.711], [9.705, 8.47, 23.34], [4.679, 8.465, 17.364], [2.703, 1.969, 21.752], [4.266, 8.838, 15.35], [4.452, 0.555, 22.237], [4.45, 5.804, 22.231], [7.956, 8.606, 14.861], [6.205, 7.216, 21.749], [4.426, 5.749, 20.132], [7.948, 1.922, 23.709], [10.456, 6.523, 15.619], [0.171, 6.012, 17.563], [6.162, 0.102, 19.462], [7.953, 7.172, 23.704], [0.952, 5.808, 22.235], [7.83, 0.946, 16.324], [0.948, 4.369, 23.764], [6.097, 8.668, 19.06], [4.39, 0.504, 20.17], [9.349, 0.561, 17.742], [4.451, 4.363, 23.759], [0.056, 9.531, 16.864], [0.834, 5.81, 20.042], [9.708, 1.971, 21.754], [2.703, 8.468, 23.338], [3.244, 8.564, 18.814], [6.157, 7.702, 12.892], [5.18, 3.482, 18.844], [9.411, 3.64, 12.836], [7.95, 4.365, 23.76], [6.736, 1.423, 18.014], [9.705, 9.942, 21.951], [8.012, 0.509, 20.161], [4.562, 0.079, 17.709], [6.201, 4.689, 21.946], [2.65, 0.17, 18.886], [9.741, 3.304, 19.07], [4.454, 7.17, 23.704], [2.701, 7.219, 21.751], [9.713, 7.221, 21.752], [2.763, 3.436, 13.388], [7.951, 5.804, 22.233], [3.996, 3.653, 16.127], [2.699, 4.691, 21.949], [7.952, 0.554, 22.238], [4.454, 9.612, 23.763], [7.951, 9.614, 23.763], [0.954, 9.617, 23.768], [1.835, 7.02, 18.718], [4.949, 2.96, 14.182], [2.745, 5.331, 12.882], [6.922, 6.806, 15.341], [2.677, 4.94, 18.147], [3.518, 3.796, 19.712], [5.201, 0.005, 14.654], [6.643, 9.665, 16.112], [2.782, 7.73, 14.789], [3.705, 5.831, 14.719], [2.915, 6.998, 16.785], [1.51, 4.917, 15.663], [7.584, 5.215, 15.834], [5.559, 6.13, 13.975], [5.481, 6.676, 17.666], [7.917, 4.946, 17.433], [4.368, 9.795, 12.602], [6.359, 4.375, 14.886], [2.972, 5.062, 16.443], [6.001, 1.725, 12.921], [1.044, 6.427, 13.339], [1.713, 0.029, 17.147], [8.689, 2.319, 15.108]]}, "structure_after_r2SCAN": {"cell_angstrom": [10.5, 10.5, 29.0], "elements": "Si Si Si O O Si O Si O O O O O Si O Si O Si O O O Si O O Si O O O O O Si Si Si O Si Si O Si O O O O Si O Si O O O O O Si Si O O O Si Si O O O Si O O Si O O O O O O O O O O Hf O Hf Hf Hf O O Hf O O O O O O Hf Hf O Hf Hf O O Hf Hf O O Hf Hf Hf O O O Hf O Hf O Hf Hf O O O O O Hf O O Hf O O O O O O O O O O Hf O O O O O Hf O O Hf O O O Hf Sc Sc O O Sc Sc O Sc O O O V Sc O O O O V O O O O", "tags": "0111111110000101010111011111001000110011111001111100000000010000100101112111222211211221122121221212212121112212111211221111212112112221212222211111111111111111111111", "positions_angstrom": [[6.223, 4.49, 6.601], [6.954, 3.321, 9.503], [9.206, 4.361, 11.376], [4.921, 4.723, 12.533], [9.169, 7.602, 13.539], [2.537, 5.795, 9.457], [1.311, 4.989, 8.8], [10.198, 7.109, 12.425], [9.6, 5.922, 11.472], [4.187, 0.811, 5.95], [7.568, 8.087, 6.052], [6.368, 3.982, 8.129], [7.666, 4.291, 5.853], [4.816, 8.293, 12.155], [9.73, 7.758, 7.533], [3.304, 0.118, 11.526], [4.166, 2.169, 8.144], [9.447, 2.297, 13.684], [9.373, 4.705, 7.787], [0.541, 1.94, 13.929], [9.03, 10.195, 15.219], [2.126, 1.945, 13.554], [4.89, 8.663, 6.405], [3.358, 1.336, 14.438], [7.144, 0.814, 12.454], [5.721, 5.873, 10.26], [4.939, 8.324, 10.534], [7.114, 0.12, 10.943], [3.679, 10.112, 8.244], [10.27, 10.38, 7.261], [7.493, 0.299, 9.382], [9.988, 9.17, 8.274], [6.169, 7.696, 6.861], [6.127, 0.39, 8.426], [5.223, 7.177, 9.437], [4.931, 4.614, 10.925], [9.416, 6.224, 5.503], [9.2, 7.764, 5.998], [10.199, 3.58, 10.325], [3.304, 4.833, 10.594], [0.872, 8.344, 15.283], [0.083, 8.354, 11.418], [1.324, 8.464, 10.38], [8.571, 9.499, 8.952], [10.389, 3.931, 8.8], [3.812, 6.593, 8.716], [7.849, 1.95, 9.258], [7.826, 4.242, 10.529], [1.864, 6.944, 10.362], [8.692, 1.3, 12.619], [9.216, 4.729, 6.157], [3.746, 9.859, 6.624], [6.428, 7.874, 8.484], [5.076, 3.48, 5.995], [2.205, 9.547, 6.083], [0.645, 10.102, 5.927], [0.906, 2.618, 6.258], [0.977, 9.071, 8.895], [0.717, 1.18, 5.455], [5.547, 3.24, 10.346], [3.995, 2.358, 6.524], [5.842, 6.102, 6.562], [2.51, 2.918, 6.132], [4.596, 0.791, 8.907], [4.242, 0.856, 10.454], [0.59, 2.769, 7.878], [10.373, 3.712, 5.581], [2.234, 1.108, 12.152], [10.183, 8.895, 5.232], [6.872, 10.171, 13.57], [2.469, 9.413, 10.912], [3.647, 7.292, 12.675], [9.488, 4.735, 21.755], [0.442, 8.501, 18.35], [5.879, 6.619, 19.386], [2.853, 2.166, 18.352], [0.739, 0.6, 22.048], [5.988, 8.509, 23.145], [2.484, 3.262, 23.148], [5.988, 9.982, 21.756], [7.707, 5.896, 19.829], [9.436, 5.248, 18.995], [5.987, 2.01, 21.563], [0.769, 0.668, 19.821], [8.956, 5.245, 14.917], [4.236, 1.966, 23.52], [0.738, 1.97, 23.52], [5.752, 1.761, 15.49], [4.644, 2.232, 17.352], [9.487, 3.264, 23.148], [2.489, 9.985, 21.762], [9.506, 1.478, 19.434], [5.984, 3.261, 23.147], [9.01, 7.879, 16.265], [0.738, 7.218, 23.521], [9.491, 8.513, 23.149], [4.553, 8.48, 17.252], [2.488, 2.013, 21.562], [4.182, 8.768, 15.212], [4.237, 0.599, 22.047], [4.235, 5.847, 22.041], [7.84, 8.652, 14.74], [5.991, 7.259, 21.558], [4.166, 5.797, 19.94], [7.733, 1.966, 23.519], [10.342, 6.574, 15.576], [0.022, 6.056, 17.474], [5.992, 0.094, 19.313], [7.738, 7.216, 23.514], [0.737, 5.852, 22.045], [7.703, 0.982, 16.222], [0.734, 4.413, 23.574], [5.934, 8.655, 18.902], [4.206, 0.526, 19.97], [9.202, 0.588, 17.607], [4.236, 4.407, 23.569], [-0.071, 9.59, 16.748], [0.669, 5.829, 19.901], [9.494, 2.015, 21.564], [2.488, 8.511, 23.147], [3.103, 8.593, 18.657], [6.131, 7.78, 12.918], [4.99, 3.525, 18.742], [9.398, 3.7, 12.809], [7.736, 4.408, 23.57], [6.576, 1.449, 17.886], [9.49, 9.985, 21.761], [7.827, 0.525, 19.982], [4.41, 0.098, 17.507], [5.987, 4.732, 21.755], [2.468, 0.186, 18.744], [9.596, 3.339, 18.91], [4.239, 7.214, 23.514], [2.486, 7.262, 21.561], [9.498, 7.264, 21.562], [2.687, 3.44, 13.248], [7.736, 5.847, 22.043], [3.837, 3.669, 16.003], [2.484, 4.735, 21.759], [7.737, 0.597, 22.048], [4.24, 9.656, 23.572], [7.736, 9.657, 23.573], [0.74, 9.661, 23.578], [1.697, 7.038, 18.621], [4.883, 3.0, 14.095], [2.672, 5.347, 12.823], [6.826, 6.852, 15.297], [2.447, 4.909, 18.012], [3.296, 3.787, 19.6], [5.057, 0.016, 14.664], [6.531, 9.69, 16.03], [2.624, 7.743, 14.676], [3.548, 5.831, 14.617], [2.689, 6.972, 16.646], [1.333, 4.89, 15.52], [7.494, 5.269, 15.741], [5.423, 6.207, 13.978], [5.275, 6.649, 17.506], [7.848, 5.009, 17.337], [4.324, 9.836, 12.578], [6.245, 4.439, 14.818], [2.776, 5.051, 16.332], [5.961, 1.876, 12.77], [1.001, 6.502, 13.254], [1.585, 0.076, 16.974], [8.604, 2.386, 15.048]]}, "run_times": ["melt and quench of 2 cells with the learned potential PET-MAD, 64 runs (166 atoms): 2,687 to 6,491 s each on 4 vCPUs (AMD EPYC, Intel Xeon).", "r²SCAN relaxation, 128 runs (166 atoms): 112 to 1,077 s each on 16 vCPUs (AMD EPYC, Intel Xeon).", "HSE06 single point, 4 runs (166 atoms): 555 to 1,062 s each on 16 vCPUs (AMD EPYC, Intel Xeon)."]}